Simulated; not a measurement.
{"formula": "Hf6ZnAs2", "space_group": "P-62m", "property": "Bader charges", "method": {"name": "r²SCAN, with Bader's analysis of the density", "program": "our DFT code", "known_error": "In our tests on over 100 crystals, our DFT code's and VASP's mean charges of an element differed by 0.01 e in the median, and by about 0.3 e at most, in perchlorates, where our DFT code's match a calculation with all the electrons."}, "notes": ["A Bader charge is not an oxidation state: in a salt it's usually smaller, and in an alloy it also counts how the atoms share the space.", "Our own script averages the atoms' charges, and gives any maximum of the density on a bond between two like atoms of a non-metal or metalloid to those atoms.", "Electrons between the atoms, as in an electride, count as an atom's unless the density has a maximum there.", "The values leave out spin–orbit coupling."], "structure": {"cell": {"a": 7.326, "c": 3.718}, "sites": [["Hf", "3f", 0.4103, 0, 0], ["Hf", "3g", 0.749, 0, 0.5], ["Zn", "1a", 0, 0, 0], ["As", "2d", "1/3", "2/3", 0.5]], "relaxed_in": "r²SCAN", "starting_structure": "a calculated one from the Alexandria database"}, "values": {"mean_charges_e": {"Hf": 0.91, "Zn": -1.69, "As": -1.89}, "mean_basin_volumes_Å3": {"Hf": 17.5, "Zn": 19.0, "As": 24.4}}, "ground_state": {"method": "r²SCAN", "program": "our DFT code", "energy_above_hull_meV_per_atom": 19, "magnetic_order": "none"}, "run_times": {"this_property": ["Our DFT code, r²SCAN single point with Bader charges (9 atoms, 637 k-points): 56 s on 4 vCPUs (AMD EPYC)."]}}